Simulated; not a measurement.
{"formula": "BaCeMoN4", "space_group": "P2_1/m", "property": "effective masses", "method": {"name": "r²SCAN without spin–orbit coupling or phonons, as the bare bands' conductivity masses, averaged over each edge's carriers at 300 K", "program": "The DFT code and BoltzTraP2 26.3.1"}, "notes": ["A carrier's mass is the harmonic mean over directions.", "The distance to the next band is the least at one k-point, among the states within 0.1 eV of the edge.", "A density-of-states mass gives the effective density of states at 300 K, and can lie under the conductivity mass where a band isn't parabolic.", "Values are capped at 50 mₑ. A heavier mass is only rough, and the interpolation's noise can make it far too light.", "Coordinates of k are in the reciprocal axes of the conventional cell.", "The remaining notes are on the crystal's structure and ground state.", "The gap in r²SCAN is typically 20 to 30% too narrow, by our tests."], "caution": "Some of these results are doubtful; see the notes after them.", "structure": {"cell": {"a": 6.076, "b": 5.956, "c": 7.424, "beta": 107.63}, "sites": [["Ba", "2e", 0.2121, 0.25, 0.4294], ["Ce", "2e", 0.2952, 0.25, 0.9544], ["Mo", "2e", 0.7552, 0.25, 0.8327], ["N", "2e", 0.9514, 0.25, 0.684], ["N", "2e", 0.9612, 0.25, 0.0654], ["N", "4f", 0.4494, 0.5087, 0.1919]], "relaxed_in": "r²SCAN", "starting_structure": "a calculated one from the Alexandria database"}, "values": {"electron_mass_mₑ": 23, "electron_masses_by_direction_mₑ": {"along b": 14, "at 17° from a": 20, "at 17° from the normal to the ab plane": "over 50"}, "electron_density_of_states_mass_mₑ": 17, "effective_density_of_conduction_states_at_300_K_per_cm3": 1.7e+21, "conduction_bottom_at": "zone-boundary point k = (0.5, 0, 0)", "distance_to_the_next_conduction_band_eV": 0.0, "hole_mass_mₑ": 2.5, "hole_masses_by_direction_mₑ": {"along b": 1.0, "at 3° from a": 4.4, "at 3° from the normal to the ab plane": "over 50"}, "hole_density_of_states_mass_mₑ": 4.0, "effective_density_of_valence_states_at_300_K_per_cm3": 2e+20, "valence_top_at": "zone-boundary point k = (0.5, 0, 0)", "distance_to_the_next_valence_band_eV": 0.26}, "ground_state": {"method": "r²SCAN", "program": "dft", "energy_above_hull_meV_per_atom": 39, "magnetic_order": "none"}, "notes_on_the_results": {"notes": ["Electrons, whose edge lies at the zone-boundary point k = (0.5, 0, 0): 14.0 mₑ along b, 20.3 at 17° from a and 120 at 17° from the normal to the ab plane, with a harmonic mean of 23.2. Their density-of-states mass, with all bands and valleys, is 16.5 mₑ. At the edge's own wavevector, the next band lies 0.06 eV higher. Among the states within 0.1 eV of the edge, that vertical distance falls to zero.", "Holes, whose edge lies at the zone-boundary point k = (0.5, 0, 0): 1.03 mₑ along b, 4.39 at 3° from a and 61 at 3° from the normal to the ab plane, with a harmonic mean of 2.47. Their density-of-states mass, with all bands and valleys, is 3.98 mₑ. At the edge's own wavevector, the next band lies 0.37 eV lower. Among the states within 0.1 eV of the edge, that vertical distance falls to about 0.26 eV.", "The gap of these bands, 1.32 eV, is well under HSE06's with spin–orbit coupling, 2.20, so their edges may be other states than the real ones, or have other shapes.", "The conduction band may be cerium's 4f, which r²SCAN misplaces."], "on_the_method": {"known_error": "We have no test on bands as narrow as its electrons', whose masses depend strongly on the functional, and whose real carriers often hop as small polarons."}}, "run_times": {"this_property": ["r²SCAN single point with band energies, 5 runs (14 atoms, 36 k-points): from 8 s (bands at 63 k-points) to 21 s (bands at 320 k-points) on 16 vCPUs (Intel Xeon), summing to 82 s.", "BoltzTraP2, band interpolation and Boltzmann transport (14 atoms, 16 bands, 570 irreducible k-points): 13 s on 4 vCPUs (AMD EPYC).", "Together these used 23 vCPU-minutes."]}}